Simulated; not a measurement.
{"formula": "Mg30MnFeO32", "space_group": "P4/mmm", "property": "electric field gradients and quadrupole couplings", "method": {"name": "r²SCAN+U (U = 1.7 eV on Mn and 2.5 eV on Fe)", "program": "dft", "known_error": "In our tests on 74 crystals, none a known magnet or with a U, 83 quadrupole couplings lay typically 10% from the measured ones, but small ones can be far off, and in four salts with nearly degenerate d orbitals Fe's Mössbauer splittings were mostly 1.6 to 3 times too large."}, "notes": ["The gradients are for atoms at rest. Vzz is the tensor's principal value of largest size. A coupling is the size of eQVzz/h, for the isotope's tabulated quadrupole moment Q (Stone, IAEA, INDC(NDS)-0833, 2021). A site's number counts its element's sites in the structure's order.", "The gradients are those of the magnetic state, whose order, uneven filling of the orbitals or slight distortion can give a site a gradient or an asymmetry that the structure's symmetry forbids. Where it makes a site's atoms differ, the largest is given. An NQR line leaves out the hyperfine field of that order, which would split it.", "The remaining notes are on the crystal's structure and ground state.", "In our tests on oxides, the gap in r²SCAN with a U missed measured ones by 0.5 eV on average, and was about as often too wide as too narrow.", "r²SCAN+U can choose the wrong magnetic order, or give one to a crystal that really has none."], "caution": "Some of these results are doubtful; see the notes after them.", "values": {"sites": {"Mg1": {"Vzz_1e21_V_per_m2": 0.014, "asymmetry": 0.0, "isotope": "25Mg", "quadrupole_coupling_size_MHz": 0.068, "highest_NQR_line_MHz": 0.02}, "Mg2": {"Vzz_1e21_V_per_m2": 0.099, "asymmetry": 0.0, "isotope": "25Mg", "quadrupole_coupling_size_MHz": 0.479, "highest_NQR_line_MHz": 0.144}, "Mg3": {"Vzz_1e21_V_per_m2": -0.8, "asymmetry": 0.2, "isotope": "25Mg", "quadrupole_coupling_size_MHz": 3.87, "highest_NQR_line_MHz": 1.15}, "Mg4": {"Vzz_1e21_V_per_m2": -0.57, "asymmetry": 0.49, "isotope": "25Mg", "quadrupole_coupling_size_MHz": 2.74, "highest_NQR_line_MHz": 0.787}, "Mg5": {"Vzz_1e21_V_per_m2": 0.138, "asymmetry": 0.51, "isotope": "25Mg", "quadrupole_coupling_size_MHz": 0.663, "highest_NQR_line_MHz": 0.19}, "Mg6": {"Vzz_1e21_V_per_m2": 0.12, "asymmetry": 0.62, "isotope": "25Mg", "quadrupole_coupling_size_MHz": 0.576, "highest_NQR_line_MHz": 0.162}, "Mg7": {"Vzz_1e21_V_per_m2": -0.12, "asymmetry": 0.95, "isotope": "25Mg", "quadrupole_coupling_size_MHz": 0.576, "highest_NQR_line_MHz": 0.154}, "Mg8": {"Vzz_1e21_V_per_m2": 0.131, "asymmetry": 0.3, "isotope": "25Mg", "quadrupole_coupling_size_MHz": 0.631, "highest_NQR_line_MHz": 0.186}, "Mn": {"Vzz_1e21_V_per_m2": 0.63, "asymmetry": 0.0, "Vzz_axis": "along c (towards a neighbouring O)", "isotope": "55Mn", "quadrupole_coupling_size_MHz": 5.05, "highest_NQR_line_MHz": 1.52}, "Fe": {"Vzz_1e21_V_per_m2": 15.9, "asymmetry": 0.0}, "O1": {"Vzz_1e21_V_per_m2": -0.179, "asymmetry": 0.0, "isotope": "17O", "quadrupole_coupling_size_MHz": 0.111, "highest_NQR_line_MHz": 0.033}, "O2": {"Vzz_1e21_V_per_m2": 1.85, "asymmetry": 0.0, "isotope": "17O", "quadrupole_coupling_size_MHz": 1.14, "highest_NQR_line_MHz": 0.343}, "O3": {"Vzz_1e21_V_per_m2": 0.31, "asymmetry": 0.29, "isotope": "17O", "quadrupole_coupling_size_MHz": 0.195, "highest_NQR_line_MHz": 0.058}, "O4": {"Vzz_1e21_V_per_m2": 0.13, "asymmetry": 0.87, "isotope": "17O", "quadrupole_coupling_size_MHz": 0.08, "highest_NQR_line_MHz": 0.022}, "O5": {"Vzz_1e21_V_per_m2": 0.179, "asymmetry": 0.95, "isotope": "17O", "quadrupole_coupling_size_MHz": 0.111, "highest_NQR_line_MHz": 0.029}, "O6": {"Vzz_1e21_V_per_m2": 0.5, "asymmetry": 0.01, "isotope": "17O", "quadrupole_coupling_size_MHz": 0.31, "highest_NQR_line_MHz": 0.093}, "O7": {"Vzz_1e21_V_per_m2": 0.88, "asymmetry": 0.65, "isotope": "17O", "quadrupole_coupling_size_MHz": 0.545, "highest_NQR_line_MHz": 0.153}, "O8": {"Vzz_1e21_V_per_m2": 0.092, "asymmetry": 0.49, "isotope": "17O", "quadrupole_coupling_size_MHz": 0.057, "highest_NQR_line_MHz": 0.016}}}, "structure": {"cell": {"a": 8.446, "c": 8.425}, "sites": [["Mg", "1a", 0, 0, 0], ["Mg", "1b", 0, 0, 0.5], ["Mg", "2e", 0, 0.5, 0.5], ["Mg", "2f", 0, 0.5, 0], ["Mg", "4j", 0.2489, 0.2489, 0], ["Mg", "4k", 0.2502, 0.2502, 0.5], ["Mg", "8s", 0.2498, 0, 0.2503], ["Mg", "8t", 0.2476, 0.5, 0.2511], ["Mn", "1c", 0.5, 0.5, 0], ["Fe", "1d", 0.5, 0.5, 0.5], ["O", "2g", 0, 0, 0.2498], ["O", "2h", 0.5, 0.5, 0.2563], ["O", "4i", 0, 0.5, 0.2497], ["O", "4l", 0.2491, 0, 0], ["O", "4m", 0.249, 0, 0.5], ["O", "4n", 0.2439, 0.5, 0], ["O", "4o", 0.2423, 0.5, 0.5], ["O", "8r", 0.2505, 0.2505, 0.2498]], "relaxed_in": "r²SCAN+U (U = 1.7 eV on Mn and 2.5 eV on Fe)", "starting_structure": "a calculated one from the Materials Project"}, "ground_state": {"method": "r²SCAN+U", "program": "dft", "energy_above_hull_meV_per_atom": 6, "magnetic_order": "ferrimagnetic", "kind_of_order_is_decided_in_this_method": false}, "notes_on_the_results": {"notes": ["By Löwdin's projections, Mn's d orbitals hold 5.31 electrons, and dxy + dx²−y² − (dxz + dyz)/2 − dz² is 0.00, with z along the axis of Vzz. These counts move charge from anions to cations, so they compare only between sites with like neighbours, and to about 0.03 electron. A positive imbalance makes Vzz more positive, but uneven p orbitals, which aren't counted, often outweigh it.", "Where the asymmetry is near 1, Vzz's sign and axis say little.", "The remaining notes are on the crystal's structure and ground state.", "The lowest calculated mixture of competing phases rests on the fitted energy of Fe, with which that metal's compounds are usually off by 0.1 eV for each of its atoms, and seldom by over 0.3. Alloys and other metal-rich compounds of Fe are left out in r²SCAN+U, and one of them might lower the mixture.", "The magnetic order is undecided, since the lowest states are too close to rank with confidence.", "The electrons with a U may settle in several states, and this is the lowest that a search found in this cell."]}, "run_times": {"this_property": ["r²SCAN+U single point with electric field gradients (64 atoms, 96 k-points, spin-polarised): 1.9 min on 16 vCPUs (Intel Xeon).", "r²SCAN+U single point (64 atoms, 96 k-points, spin-polarised): 1.7 min on 16 vCPUs (Intel Xeon).", "Together these used 59 vCPU-minutes."]}}